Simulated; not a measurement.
{"formula": "PrN", "space_group": "Fm-3m", "property": "phonon spectrum", "method": {"name": "harmonic phonons by finite displacements in r²SCAN", "program": "Our DFT code for the forces and phonopy 4.13 for the interpolation, with our own scripts for the force constants and sums", "known_error": "In our tests of r²SCAN, 11 of 136 crystals with a measured structure had an imaginary mode, and in 7 crystals whose lowest mode was at 20i to 73i cm⁻¹, VASP's lay within 9 cm⁻¹ of it."}, "notes": ["In our runs in r²SCAN the transverse optical mode of such rare-earth nitrides was soft, and imaginary in LaN, NdN and SmN, whose measured structures are cubic. Other calculations also find cubic LaN unstable at 0 K, but stable at 500 K (Chen et al., arXiv:2104.12879). So the real mode may be much stiffer at room temperature, and any value that rests on it is doubtful.", "The force constants are from frozen waves at 8 distinct wavevectors, on a superlattice that is at least 14 Å across.", "The electrons are smeared by 0.15 eV, which weakens any anomaly that comes from the Fermi surface.", "The zone's boundary is listed only where a wave doubles the cell.", "In a metal an imaginary mode can depend on the functional: in our test on a compound without moments, one of about 70i cm⁻¹ in r²SCAN was a real 75 in PBEsol.", "The k-points can move a metal's low modes far: in our tests a denser mesh raised one by half in one metal, and made a large imaginary one real in another.", "The dispersion's lines are in the reciprocal axes of the conventional cell, and run from Γ up to the wave that doubles the primitive cell. A point with * is interpolated, which is least sure for the lowest branches, and can make a real mode imaginary.", "A negative frequency is an imaginary one.", "Our tests of these vibrations against measurement had no crystal with a partly filled 4f shell in the core.", "The remaining notes are on the crystal's structure and ground state.", "Pr is calculated as trivalent, with its 4f electrons held in the core, so their moment and levels are left out. Its PAW file is pslibrary's, regenerated with an added f projector that was set by agreement with VASP."], "caution": "Some of these results are doubtful; see the notes after them.", "structure": {"cell": {"a": 5.216}, "sites": [["Pr", "4a", 0, 0, 0], ["N", "4b", 0.5, 0.5, 0.5]], "relaxed_in": "r²SCAN", "starting_structure": "a measured one from the Crystallography Open Database"}, "values": {"has_imaginary_modes": true, "most_imaginary_frequency_cm-1": -142, "most_imaginary_at": "Γ", "highest_frequency_cm-1": 529, "optical_frequencies_at_gamma_cm-1": [-142, -142, -142], "frequencies_at_zone_boundary_cm-1": {"X": [89, 89, 157, 186, 186, 344], "L": [91, 91, 223, 334, 334, 508]}, "dispersion_cm-1": {"(ζ, 0, 0)": {"ζ = 0": [-142, -142, -142, 0, 0, 0], "ζ = 1/4*": [33, 33, 86, 106, 106, 313], "ζ = 1/2": [76, 76, 142, 175, 175, 456], "ζ = 3/4*": [83, 83, 161, 183, 183, 404], "ζ = 1": [89, 89, 157, 186, 186, 344]}, "(ζ, ζ, 0)": {"ζ = 0": [-142, -142, -142, 0, 0, 0], "ζ = 1/4*": [48, 70, 124, 197, 209, 418], "ζ = 1/2": [91, 121, 185, 280, 326, 476], "ζ = 3/4*": [111, 149, 163, 279, 320, 379], "ζ = 1": [89, 89, 157, 186, 186, 344]}, "(ζ, ζ, ζ)": {"ζ = 0": [-142, -142, -142, 0, 0, 0], "ζ = 1/8*": [-17, -17, 85, 99, 99, 283], "ζ = 1/4": [66, 66, 153, 251, 251, 488], "ζ = 3/8*": [86, 86, 200, 317, 317, 527], "ζ = 1/2": [91, 91, 223, 334, 334, 508]}}, "density_of_states": {"bin_width_cm-1": 40, "percent_of_modes": [0, 5, 22, 11, 13, 6, 7, 13, 8, 2, 4, 5, 4, 0], "percent_imaginary": 0.4}, "mean_frequency_cm-1": null, "zero_point_energy_meV_per_atom": null, "vibrational_entropy_J_per_K_mol_atoms": null, "isochoric_heat_capacity_J_per_K_mol_atoms": null}, "ground_state": {"method": "r²SCAN", "program": "our DFT code", "energy_above_hull_meV_per_atom": 0, "magnetic_order_without_4f_moments": "none"}, "notes_on_the_results": {"notes": ["The imaginary modes weren't calculated again with more k-points, although too few can make one where the bands are steep.", "There are imaginary modes at 1 of the 8 wavevectors that were calculated. The lowest calculated mode is 142i cm⁻¹ at Γ. It has 91% of its kinetic energy on N. N moves furthest. So the crystal, as calculated, would distort at 0 K, unless zero-point motion prevents it. Heat can make such a structure stable, which harmonic phonons can't show.", "The sums over the modes don't count as values, since they need every mode to be real. With every imaginary mode, which is 0.4% of all, taken as a real one of the same size, the sums over the zone give a mean frequency of 228 cm⁻¹, a zero-point energy of 42.4 meV per atom, and at 298 K an entropy of 28.2 and a heat capacity of 22.1 J/(K·mol of atoms).", "It's calculated as a metal, without LO–TO splitting, so if the real crystal has a gap, the top of each band of modes may be too low.", "The remaining notes are on the crystal's structure and ground state.", "In r²SCAN, a gap as narrow as this crystal's is often half the real one, or less."]}, "run_times": {"this_property": ["Our DFT code, r²SCAN single point (2 atoms, 20×20×20 k-mesh): 9 s on 4 vCPUs (AMD EPYC).", "Our DFT code, r²SCAN single point, 11 runs: from 17 s (4 atoms, 4,000 k-points) to 53 s (8 atoms, 2,000 k-points) on 16 vCPUs (AMD EPYC), summing to 6.5 min.", "phonopy, phonon spectrum and thermal properties from given force constants (2 atoms): 1 s on 4 vCPUs (AMD EPYC).", "phonopy, phonon density of states from given force constants (2 atoms): 3 s on 4 vCPUs (AMD EPYC).", "phonopy, phonon dispersion from given force constants (2 atoms): 2 s on 4 vCPUs (AMD EPYC).", "Together these used 1.8 vCPU-hours."]}}